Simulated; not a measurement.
{"formula": "V2CoPt8", "space_group": "C2/m", "property": "orbital make-up of the electronic states", "method": {"name": "r²SCAN, with Löwdin's projections of the states", "program": "our DFT code", "known_error": "In our tests on 61 crystals, our DFT code and VASP agreed within 0.05 eV on a centre and 1 point on a share nine times in ten, but another choice of orbitals often changes a share by 10 to 60% of itself, and typically moves a centre by 0.1 eV, or by 0.3 for an early metal's d and 0.7 for a metal's p."}, "notes": ["Our DFT code projects the states on free atoms' orbitals, made orthogonal by Löwdin's method, and our own script averages over energy, so counts and shares are approximate.", "A shell's centre is the mean energy of the middle 80% of its filled states, over all its element's atoms, and its marks are the means around their 10% and 90% points. Its count includes its share of the bonds, so a formally empty shell has one too.", "Energies are from the Fermi level, and states are counted down to −12 eV, or −17 for V 3d. A shell may have gaps between its marks, so its centre is a mean and needn't be a level. Weight in a distant band can pull a mark far out, and the centre too.", "Densities of states are of both spins, and are converged to about 5%, except beside narrow peaks and in dips. Those at the Fermi level are averaged over about 0.1 eV, so beside a steep edge they take in its tail.", "The rest of the states lies in shells that aren't named, such as most elements' outer s, or in no orbital, as between the atoms. Most metals' empty p shells aren't projected on, so their neighbours' counts and shares take in part of that weight.", "These states are calculated without spin–orbit coupling, which would split Pt 5d.", "The remaining notes are on the crystal's structure and ground state.", "r²SCAN puts the magnetic metals Cr, Fe and Co too low in energy beside many of their compounds, so one that has been made can seem unstable, most of all where that element is among its competing phases.", "r²SCAN can give a metal moments that are too large, or that the real one lacks, and can choose the wrong order."], "structure": {"cell": {"a": 13.939, "b": 3.878, "c": 6.196, "beta": 105.92}, "sites": [["V", "4i", 0.2746, 0, 0.3505], ["Co", "2a", 0, 0, 0], ["Pt", "4i", 0.099, 0, 0.4556], ["Pt", "4i", 0.1804, 0, 0.9158], ["Pt", "4i", 0.3571, 0, 0.8012], ["Pt", "4i", 0.454, 0, 0.2698]], "relaxed_in": "r²SCAN", "starting_structure": "a calculated one from the Alexandria database"}, "values": {"filled_shells": {"V 3d": {"electrons_per_atom": 3.8, "centre_eV": -2.41, "lower_mark_eV": -5.7, "upper_mark_eV": -0.3}, "Co 3d": {"electrons_per_atom": 7.6, "centre_eV": -2.5, "lower_mark_eV": -4.8, "upper_mark_eV": -0.5}, "Pt 5d": {"electrons_per_atom": 8.9, "centre_eV": -3.78, "lower_mark_eV": -6.2, "upper_mark_eV": -1.2}}, "states_at_the_fermi_level_per_eV_per_atom": 0.78, "mean_states_per_eV_per_atom_in_ranges_from_the_fermi_level": {"−1.5 to 0 eV": 0.97, "−0.3 to 0 eV": 0.89, "0 to 0.3 eV": 0.89, "0 to 1.5 eV": 0.92}, "shares_at_the_fermi_level_percent": {"Pt 5d": 48, "V 3d": 29, "Co 3d": 13, "the rest": 10}, "states_at_the_fermi_level_per_eV_per_atom_of_its_element": {"V 3d": 1.23, "Co 3d": 1.12, "Pt 5d": 0.52}}, "ground_state": {"method": "r²SCAN", "program": "our DFT code", "energy_above_hull_meV_per_atom": 61, "magnetic_order": "ferrimagnetic"}, "notes_on_the_results": {"notes": ["Within 1.5 eV of the Fermi level the density of states, per eV and atom and averaged over about 0.1 eV, is highest (1.20) at +0.95 eV. Within 1.5 eV of the Fermi level it is lowest (0.71) at +0.65 eV."]}, "run_times": {"this_property": ["Our DFT code, r²SCAN single point with density of states (11 atoms, 600 k-points, 3,564-point k-mesh for the density of states, spin-polarised): 3.0 min on 16 vCPUs (AMD EPYC)."]}}